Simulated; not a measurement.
{"formula": "La2VIr3P4", "space_group": "P-4m2", "property": "magnetic ground state among collinear orders", "method": {"name": "r²SCAN", "program": "dft", "known_error": "On metals of V to Ni other than oxides and halides in our tests, it told rightly whether a magnet has a net moment or is an antiferromagnet in 82 of 96, made strong magnets' net moments 14% too large on average, and gave moments to 13 of 22 that have no magnetic order. Its competing phases and elements may have used any of our builds. Put on one zero, their energies agreed within 0.13 meV per atom in nine of ten, but about one magnetic run in fifty ended in another state."}, "notes": ["The moments are spins alone, and a site's is that within a sphere whose radius is about 0.4 of its atom's shortest bond.", "A label such as Ir1 counts that element's sites, in the structure's order.", "The values with spin–orbit coupling rest on a further run, with no atom moved and the spins started along c. All the others leave it out.", "Plain r²SCAN's moments in the antiferromagnetic metals that we tested were about right where the measured ones are large, but 1 to 2 μB too high where those are about 2 μB or less. Plain r²SCAN also gives moments, small or large, to many metals that have no magnetic order."], "caution": "Some of these results are doubtful; see the notes after them.", "structure": {"cell": {"a": 4.244, "c": 9.623}, "sites": [["La", "2g", 0, 0.5, 0.2617], ["V", "1a", 0, 0, 0], ["Ir", "1b", 0.5, 0.5, 0], ["Ir", "2g", 0, 0.5, 0.6084], ["P", "1c", 0.5, 0.5, 0.5], ["P", "1d", 0, 0, 0.5], ["P", "2g", 0, 0.5, 0.87]], "relaxed_in": "r²SCAN", "starting_structure": "a calculated one from the Alexandria database"}, "values": {"magnetic_order": "antiferromagnetic", "kind_of_order_is_decided_in_this_method": true, "net_moment_μB_per_formula_unit": 0.0, "site_moments_μB": {"V": [1.86, -1.86], "Ir1": [0.06, -0.06], "P3": [0.07, -0.07]}, "with_spin_orbit": {"sizes_of_spin_moments_μB": {"V": 1.87}}, "without_it_on_the_same_k_points": {"sizes_of_spin_moments_μB": {"V": 1.87}}, "list_of_orders": [{"order": "the ground state's order (spins opposed in none of the V–V pairs at 4.24 Å and all at 9.62 Å)", "energy_meV_per_magnetic_atom": -14.8}, {"order": "spins opposed in none of the V–V pairs at 4.24 Å and half at 9.62 Å", "energy_meV_per_magnetic_atom": -8.8}, {"order": "parallel spins", "energy_meV_per_magnetic_atom": 0}, {"order": "spins opposed in half of the V–V pairs at 4.24 Å and none at 9.62 Å", "energy_meV_per_magnetic_atom": 161}, {"order": "spins opposed in all of the V–V pairs at 4.24 Å and all at 9.62 Å", "energy_meV_per_magnetic_atom": 178}]}, "ground_state": {"method": "r²SCAN", "program": "dft", "energy_above_hull_meV_per_atom": 24}, "notes_on_the_results": {"notes": ["By their coarse meshes of k-points, the list's energies can be several meV off.", "Spins are parallel out to 9.49 Å, and opposed in all of the V–V pairs at 9.62 Å and in all at 10.52 Å. The spins form alternating (001) layers, 9.6 Å apart.", "This is the lowest state found from eight collinear starts. The list's distances and energies, per V, are from rougher runs with fewer k-points, on the structure relaxed from parallel spins. With the full k-points, and relaxed only where that promised a gain, this state lies 9.7 meV per V below parallel spins. Relaxing this order promised next to no gain, so its structure is the one to which the parallel start relaxed. The list leaves out further states, from +175 up."]}}